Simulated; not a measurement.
{"formula": "Ba3B6O11(OH)2", "space_group": "Pc", "property": "spontaneous polarisation and its reversal", "method": {"name": "r²SCAN, by the Berry phase along a path from a relaxed non-polar structure, at 0 K", "program": "The DFT code, with our own scripts for that structure, the path, the branch and the barrier", "known_error": "The error of these figures isn't known, since our tests against measurement counted no such run."}, "notes": ["Of three far references that were found, DFT was given only the one that a learned potential, PET-OMat, chose after relaxing each itself. No value here is the potential's.", "References were sought only in the crystal's primitive cell. An antipolar order that needs a larger cell wasn't tried, and could lie far lower, even below the crystal.", "The search can miss a real ferroelectric, as in our tests it did NaNO₂, which reverses by turning its groups.", "The remaining notes are on the crystal's structure and ground state.", "The gap in r²SCAN is typically 20 to 30% too narrow, by our tests."], "caution": "Some of these results are doubtful; see the notes after them.", "structure": {"cell": {"a": 6.97, "b": 7.031, "c": 11.327, "beta": 90.2}, "sites": [["Ba", "2a", 0, 0.1451, 0], ["Ba", "2a", 0.2991, 0.2489, 0.673], ["Ba", "2a", 0.6217, 0.2318, 0.2899], ["H", "2a", 0.6217, 0.0653, 0.5855], ["H", "2a", 0.8641, 0.3762, 0.8223], ["B", "2a", 0.1699, 0.2573, 0.2894], ["B", "2a", 0.3118, 0.4958, 0.9304], ["B", "2a", 0.4893, 0.185, 0.9715], ["B", "2a", 0.6519, 0.4942, 0.0293], ["B", "2a", 0.8049, 0.2598, 0.6633], ["B", "2a", 0.9773, 0.3542, 0.4713], ["O", "2a", 0.0181, 0.2283, 0.3667], ["O", "2a", 0.1398, 0.4782, 0.5], ["O", "2a", 0.2106, 0.1375, 0.2011], ["O", "2a", 0.2852, 0.4189, 0.3098], ["O", "2a", 0.346, 0.2884, 0.9129], ["O", "2a", 0.4758, 0.4167, 0.4868], ["O", "2a", 0.494, 0.0041, 0.4645], ["O", "2a", 0.6261, 0.2838, 0.0374], ["O", "2a", 0.6713, 0.0932, 0.6664], ["O", "2a", 0.702, 0.4391, 0.6474], ["O", "2a", 0.8082, 0.4692, 0.4442], ["O", "2a", 0.9079, 0.2651, 0.7778], ["O", "2a", 0.9426, 0.2223, 0.5685]], "relaxed_in": "r²SCAN", "starting_structure": "a measured one from the Crystallography Open Database"}, "values": {"spontaneous_polarisation_μC_per_cm2": null, "switching_barrier_upper_bound_meV_per_atom": null, "polar_well_depth_upper_bound_meV_per_atom": null, "ideal_switching_field_upper_bound_MV_per_cm": null}, "ground_state": {"method": "r²SCAN", "program": "dft", "energy_above_hull_meV_per_atom": 0, "magnetic_order": "none"}, "notes_on_the_results": {"notes": ["This run failed a check, so its figures are only in these notes, as calculated, and aren't given as values. The route that was found is so long and so high that it says little of the crystal's own polarisation.", "The polarisation came out as 28.3 μC/cm², along [−1 0 −0.14]. The polarisation is the change from the reference, a non-polar structure halfway to the reversed crystal, on the one branch that the Berry phase follows over 11 points of a path from there to the crystal, which are interpolated and not relaxed. It is the charge that this route carries, and one that moves other atoms, or turns whole molecules, can give another size or the opposite sign.", "Relaxed with its symmetry held, the reference has space group P2/c, and came out 138 meV per atom above the crystal.", "With its own axes and origin, it has a = 6.801 Å, b = 7.516 Å, c = 11.223 Å and beta = 109.38°, with Ba at 2e (0, 0.371, 0.25), Ba at 4g (0.427, 0.2603, 0.9592), H at 2a (0, 0, 0), H at 2f (0.5, 0.5228, 0.25), B at 2e (0, 0.8696, 0.25), B at 2f (0.5, 0.3154, 0.25), B at 4g (0.117, 0.2413, 0.5693), B at 4g (0.3011, 0.0195, 0.2003), O at 2f (0.5, 0.9243, 0.25), O at 4g (0.0025, 0.2621, 0.8529), O at 4g (0.1759, 0.0554, 0.5648), O at 4g (0.1768, 0.36, 0.5037), O at 4g (0.1839, 0.0184, 0.7845), O at 4g (0.3258, 0.2051, 0.1755) and O at 4g (0.428, 0.4509, 0.3255).", "From the reference to the crystal, the crystal's sites move along the polarisation by Ba1 +0.04, Ba2 +1.00, Ba3 −0.28, H1 −1.00, H2 +0.78, B1 −0.24, B2 +0.02, B3 +0.19, B4 +0.41, B5 +0.62, B6 +0.27, O1 −0.02, O2 +0.43, O3 −0.05, O4 −0.68, O5 −0.06, O6 +0.24, O7 +0.47, O8 +0.46, O9 −1.84, O10 +0.97, O11 +0.15, O12 −0.61 and O13 +0.54 Å, measured from the mean of the O atoms. The largest shift in any direction is 2.22 Å, of O.", "Barrier to reversal: at most 518 meV per atom, at 39% of the way from the crystal to the reference. The points between the two are interpolated and not relaxed, so the hump may be far smaller or absent on a better path, and another route could be easier. Without the hump, the barrier would be the reference's own height.", "Ideal switching field: at most 870 MV/cm, from the path's steepest slope of the energy against the polarisation, with the whole crystal turning over at once. Real crystals switch at far lower fields, by moving the walls between domains, if they don't break down first.", "The path has a gap at every point that was calculated, and the reference's is 5.48 eV.", "The search found only far references, which take a large shear, or a shift of over 1.2 Å for some atom or 0.56 Å as a root mean square. A real crystal may well not switch by so long a route.", "A path with a barrier of over 300 meV per atom doesn't show that a field could reverse the crystal."]}, "run_times": {"this_property": ["The learned potential PET-OMat, screening of polarisation-switching paths (48 atoms, 3 paths): 70 s on 4 vCPUs (AMD EPYC).", "r²SCAN relaxation, 2 runs (48 atoms): 10 s (24 k-points, 2 steps) and 27 s (18 k-points, 15 steps) on 16 vCPUs (AMD EPYC).", "r²SCAN single point (48 atoms, 72 k-points): 20 s on 16 vCPUs (AMD EPYC).", "r²SCAN single point with band energies, 2 runs (48 atoms, 24 k-points): 17 s (bands at 29 k-points) and 40 s (bands at 69 k-points) on 16 vCPUs.", "r²SCAN single point with Berry-phase polarisation, 11 runs (48 atoms, 48 k-points): 10 to 54 s each on 16 vCPUs, summing to 5.0 min.", "Together these used 1.9 vCPU-hours."]}}